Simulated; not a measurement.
{"formula": "Y3Al5O12", "space_group": "Ia-3d", "property": "the optical frequencies, with the atoms that move in each", "method": {"name": "lattice dynamics at Γ, starting from the crystal as relaxed in optB86b-vdW", "program": "VASP 6.6.1", "run_in": "optB86b-vdW", "as_run": ["VASP calculated the vibrations at Γ from displacements in optB86b-vdW, for the relaxed crystal."], "in_general": "The harmonic frequencies at the zone centre of the primitive cell are calculated in the ground state's own method and magnetic order, for a metal or an insulator. They leave out the longitudinal shift, anharmonicity and the rest of the zone, so they can't show that a crystal is stable. Against 15 or more crystals' measurements, r²SCAN's and HSE06's highest frequency was typically 2 or 3% off, more if soft. Our DFT code gives the force constants, or VASP the forces on displaced atoms, from which our own scripts take them. The scripts impose the crystal's symmetry and the acoustic sum rule, and find the modes."}, "notes": ["VASP calculated the vibrations at Γ from displacements in optB86b-vdW, for the relaxed crystal."], "structure": {"cell": {"a": 12.045}, "sites": [["Y", "24c", 0.125, 0, 0.25], ["Al", "16a", 0, 0, 0], ["Al", "24d", 0.375, 0, 0.25], ["O", "96h", 0.0304, 0.0513, 0.649]], "relaxed_in": "optB86b-vdW", "starting_structure": "a measured one from the Crystallography Open Database"}, "values": {"lowest_optical_vibration_at_Γ_in_cm⁻¹": 118, "highest_vibration_at_Γ_without_the_longitudinal_shift_in_cm⁻¹": 847}, "notes_on_the_results": {"notes": ["Optical vibrations at Γ in cm⁻¹, each with the element that has the largest share of its kinetic energy: 118 (×3, 81% Y), 130 (×3, 87% Y), 137 (×3, 93% Y), 140 (×3, 92% Y), 144 (×3, 91% Y), 156 (×3, 60% Y), 157 (×2, 68% Y), 162 (49% Y), 170 (×3, 36% Y), 171 (76% Y), 181 (×3, 70% Y), 210 (×3, 75% Y), 211 (×2, 62% Y), 212 (×3, 38% Al), 214 (×3, 45% Y), 216 (×3, 45% Al), 234 (×3, 49% O), 250 (×2, 39% Al), 252 (×3, 62% O), 254 (×3, 41% Y), 255 (59% O), 269 (×3, 65% Al), 275 (×3, 49% O), 282 (×3, 61% O), 284 (×3, 80% O), 294 (×3, 91% O), 300 (×3, 74% O), 305 (×2, 100% O), 309 (56% O), 317 (×3, 46% Al), 321 (86% O), 322 (×3, 55% O), 328 (×2, 55% Al), 329 (×2, 74% O), 345 (×3, 67% O), 353 (×3, 84% O), 355 (×2, 89% O), 358 (100% O), 358 (×3, 54% O), 360 (×3, 69% O), 367 (×3, 77% O), 372 (×3, 93% O), 374 (×3, 79% O), 376 (87% O), 379 (×3, 58% O), 386 (×2, 83% O), 389 (55% Al), 396 (×3, 93% O), 400 (×3, 81% O), 414 (63% O), 423 (×3, 54% O), 425 (×3, 65% O), 425 (×3, 70% O), 426 (×2, 51% Al), 430 (×2, 69% O), 431 (69% O), 434 (×3, 92% O), 442 (×3, 65% Al), 455 (×3, 93% O), 456 (×3, 64% O), 459 (82% Al), 462 (×3, 66% Al), 496 (×3, 91% O), 499 (69% O), 501 (×3, 56% Al), 504 (×2, 89% O), 510 (×2, 81% O), 515 (×2, 81% O), 520 (×3, 92% O), 526 (×3, 96% O), 541 (100% O), 549 (×3, 61% O), 551 (×3, 70% O), 563 (×3, 72% O), 576 (×3, 83% O), 592 (×2, 75% O), 631 (71% O), 672 (×3, 66% O), 684 (×3, 65% O), 684 (×3, 66% O), 688 (×3, 73% O), 696 (×2, 100% O), 710 (×3, 92% O), 711 (×3, 60% O), 713 (×3, 66% O), 736 (×2, 82% O), 736 (×3, 70% O), 741 (98% O), 744 (×2, 61% O), 746 (×2, 54% O), 762 (100% O), 766 (×3, 82% O), 775 (×3, 78% O), 775 (×3, 65% O), 828 (68% O), 839 (×3, 67% O), 847 (59% O). In a polar crystal these are the transverse frequencies.", "Each element's frequency in cm⁻¹, if one of its atoms moved in every primitive cell, all in step, with the other atoms held, as a root mean square over sites and directions: Y 213, Al 480 and O 504. The root mean square of all the frequencies at Γ, with the three acoustic ones as zero, is 466 cm⁻¹."]}, "run_times": {"this_calculation": ["VASP, optB86b-vdW forces in one displaced cell for Γ phonons, 16 runs (80 atoms, 3×3×3 k-mesh): 31 to 92 min each on 16 vCPUs, summing to 15 h."]}}